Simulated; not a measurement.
{"series": "Gases in amorphous Ta₂O₅", "what_changes": "the gas", "about": "These values are gathered from the members' own records, and the series may have further members that aren't given here. A pair of members is compared in the methods that have both. The methods disagree on it if two put it in opposite orders, each by more than any stated margin, and it's otherwise too close to tell if one is within that margin. Signs are counted likewise. A percentage is null where the mean size is within the margin. Agreement between methods doesn't show that they're right.", "quantities": [{"quantity": "the energy of solution at the lowest site, above the free gas, in eV", "methods_and_checks": ["Plane-wave PAW DFT in VASP 6.6.1, at Γ, as medians over up to five periodic amorphous cells of about 100 to 150 atoms, each with one whole, neutral molecule or atom of the gas. The cells were quenched by a learned potential, or built by bond switching with an assumed chemistry, and then relaxed by DFT. A learned potential proposed the sites and paths, with N₂ standing in for O₂ and NO, and r²SCAN+rVV10 converged those that decide. The other methods are single points at its structures, and r²SCAN alone lacks long-range dispersion. There is no zero-point or thermal term. Only the whole gas is followed. One that reacts with a film may be held more tightly, or pass through in another form, which these values leave out. r²SCAN+rVV10's medians, with zero-point energy, were compared with measurements by marks that were set beforehand. For He, Ne, H₂, O₂, Ar and N₂ in plain, melt-quenched amorphous SiO₂ they're 0.07 eV from silica glass's heats of solution on average, and five bind too strongly. That passes the mark of 0.1 eV, but is 64% of their mean size, so it shows little more than that they're small. SiO₂ of ordinary density that was built by bond switching does the same. No other member was checked."], "members": [{"member": "He", "note": "In 5 of 5 cells, r²SCAN+rVV10 gives -0.02, 0.04, 0.00, -0.03 and -0.06.", "r²SCAN+rVV10": -0.02, "rev-vdW-DF2": -0.01, "PBE0-D3(BJ)": -0.01, "r²SCAN": 0.04}, {"member": "Ne", "note": "In 5 of 5 cells, r²SCAN+rVV10 gives -0.13, 0.00, -0.09, -0.14 and -0.19.", "r²SCAN+rVV10": -0.13, "rev-vdW-DF2": 0.0, "PBE0-D3(BJ)": 0.02, "r²SCAN": 0.01}, {"member": "Ar", "note": "In 5 of 5 cells, r²SCAN+rVV10 gives 0.17, 0.64, 0.23, -0.03 and -0.35.", "r²SCAN+rVV10": 0.17, "rev-vdW-DF2": 0.29, "PBE0-D3(BJ)": 0.31, "r²SCAN": 0.49}, {"member": "Kr", "note": "In 5 of 5 cells, r²SCAN+rVV10 gives 0.46, 1.12, 0.52, 0.10 and -0.37.", "r²SCAN+rVV10": 0.46, "rev-vdW-DF2": 0.58, "PBE0-D3(BJ)": 0.57, "r²SCAN": 0.87}, {"member": "H₂", "note": "In 5 of 5 cells, r²SCAN+rVV10 gives -0.10, 0.04, -0.09, -0.14 and -0.17.", "r²SCAN+rVV10": -0.1, "rev-vdW-DF2": -0.06, "PBE0-D3(BJ)": -0.11, "r²SCAN": 0.03}, {"member": "H₂O", "note": "In 5 of 5 cells, r²SCAN+rVV10 gives -0.97, -0.84, -1.22, -1.32 and -1.11. Doubts: the gas sometimes reacted with the film in the learned potential.", "r²SCAN+rVV10": -1.11, "rev-vdW-DF2": -0.97, "PBE0-D3(BJ)": -0.9, "r²SCAN": -0.82}, {"member": "N₂", "note": "In 5 of 5 cells, r²SCAN+rVV10 gives 0.10, 0.66, 0.23, -0.09 and -0.37.", "r²SCAN+rVV10": 0.1, "rev-vdW-DF2": 0.24, "PBE0-D3(BJ)": 0.22, "r²SCAN": 0.47}, {"member": "O₂", "note": "In 5 of 5 cells, r²SCAN+rVV10 gives -0.07, 0.37, 0.00, -0.21 and -0.38.", "r²SCAN+rVV10": -0.07, "rev-vdW-DF2": 0.1, "PBE0-D3(BJ)": 0.2, "r²SCAN": 0.28}], "agreement": {"margin": 0.05, "all methods but r²SCAN": {"on_each_member's_sign": {"agree": 5, "disagree": 1, "too_close_to_tell": 2}, "on_each_pair's_order": {"agree": 21, "disagree": 0, "too_close_to_tell": 7}}, "all methods": {"on_each_member's_sign": {"agree": 4, "disagree": 1, "too_close_to_tell": 3}, "on_each_pair's_order": {"agree": 21, "disagree": 0, "too_close_to_tell": 7}}, "rev-vdW-DF2 against r²SCAN+rVV10": {"on_each_member's_sign": {"agree": 5, "disagree": 1, "too_close_to_tell": 2}, "on_each_pair's_order": {"agree": 22, "disagree": 0, "too_close_to_tell": 6}, "mean_difference": 0.109, "mean_absolute_difference_as_percent_of_the_mean_size": 40.3, "mean_absolute_difference_in_changes_between_members_as_percent_of_their_mean_size": 12.9}, "PBE0-D3(BJ) against r²SCAN+rVV10": {"on_each_member's_sign": {"agree": 5, "disagree": 1, "too_close_to_tell": 2}, "on_each_pair's_order": {"agree": 23, "disagree": 0, "too_close_to_tell": 5}, "mean_difference": 0.125, "mean_absolute_difference_as_percent_of_the_mean_size": 47.2, "mean_absolute_difference_in_changes_between_members_as_percent_of_their_mean_size": 23.6}, "r²SCAN against r²SCAN+rVV10": {"on_each_member's_sign": {"agree": 4, "disagree": 1, "too_close_to_tell": 3}, "on_each_pair's_order": {"agree": 22, "disagree": 0, "too_close_to_tell": 6}, "mean_difference": 0.259, "mean_absolute_difference_as_percent_of_the_mean_size": 95.8, "mean_absolute_difference_in_changes_between_members_as_percent_of_their_mean_size": 32.8}}}, {"quantity": "the barrier to permeation, which is the highest energy on the lowest endless path minus the free gas's, in eV", "methods_and_checks": ["Plane-wave PAW DFT in VASP 6.6.1, at Γ, as medians over up to five periodic amorphous cells of about 100 to 150 atoms, each with one whole, neutral molecule or atom of the gas. The cells were quenched by a learned potential, or built by bond switching with an assumed chemistry, and then relaxed by DFT. A learned potential proposed the sites and paths, with N₂ standing in for O₂ and NO, and r²SCAN+rVV10 converged those that decide. The other methods are single points at its structures, and r²SCAN alone lacks long-range dispersion. There is no zero-point or thermal term. Only the whole gas is followed. One that reacts with a film may be held more tightly, or pass through in another form, which these values leave out. r²SCAN+rVV10's medians, with zero-point energy, were compared with measurements by marks that were set beforehand. Plain, melt-quenched amorphous SiO₂ passes, against silica glass. For He, Ne, H₂, O₂, Ar and N₂ the barriers to diffusion are off by 0.11 eV (14%) on average, and the permeabilities, at 200 to 1,000 °C, by a factor of 5. With Kr too, the permeabilities' activation energies are off by 0.16 eV (19%). Ar's barriers are too high, and O₂'s and N₂'s too low. SiO₂ of ordinary density that was built by bond switching is too open: its permeabilities are about 30 times too high, and their activation energies just miss their mark of 25%. A looser set of four barriers to diffusion, whose real films may differ from these cells, is off by 44%, and misses its mark of 35%. He's in amorphous ZrSiO₄ is within 1%, and water's is too low by under 10% in SiO₂ and by about a quarter in porous SiCOH, but H₂'s in hydrogenated carbon is six times too high. Against membranes that probably have pores or defects, with no mark, the activation energies of He and H₂ in SiC:H are six to eight times too high, and in the most methylated SiCOH, He's is about 20% too high and CO₂'s a third of the measured one. So a deposited film may pass a gas far more easily than these cells do. No other member was checked."], "members": [{"member": "He", "note": "In 5 of 5 cells, r²SCAN+rVV10 gives 0.81, 1.10, 0.74, 0.31 and 0.98. Doubts: a cell's value is only a lower bound.", "r²SCAN+rVV10": 0.81, "rev-vdW-DF2": 0.9, "PBE0-D3(BJ)": 0.77, "r²SCAN": 0.87}, {"member": "Ne", "note": "In 5 of 5 cells, r²SCAN+rVV10 gives 1.33, 1.95, 1.17, 0.42 and 1.59. Doubts: a cell's value is only a lower bound.", "r²SCAN+rVV10": 1.33, "rev-vdW-DF2": 1.58, "PBE0-D3(BJ)": 1.48, "r²SCAN": 1.48}, {"member": "Ar", "note": "In 5 of 5 cells, r²SCAN+rVV10 gives 3.25, 3.78, 2.93, 1.49 and 3.54. Doubts: a cell's value may be too low.", "r²SCAN+rVV10": 3.25, "rev-vdW-DF2": 3.38, "PBE0-D3(BJ)": 3.33, "r²SCAN": 3.56}, {"member": "Kr", "note": "In 5 of 5 cells, r²SCAN+rVV10 gives 3.70, 4.65, 3.43, 2.11 and 3.84. Doubts: a cell's value may be too low; a relaxation failed.", "r²SCAN+rVV10": 3.7, "rev-vdW-DF2": 3.82, "PBE0-D3(BJ)": 3.64, "r²SCAN": 4.08}, {"member": "H₂", "note": "In 5 of 5 cells, r²SCAN+rVV10 gives 1.06, 1.49, 1.02, 0.28 and 1.39. Doubts: a lower path may have been missed.", "r²SCAN+rVV10": 1.06, "rev-vdW-DF2": 1.22, "PBE0-D3(BJ)": 0.95, "r²SCAN": 1.17}, {"member": "H₂O", "note": "In 5 of 5 cells, r²SCAN+rVV10 gives 0.55, 1.50, 0.99, -0.12 and 0.95. Doubts: the gas sometimes reacted with the film in DFT; a lower path may have been missed; in DFT the gas reacts on its path; a cell's value may be too low.", "r²SCAN+rVV10": 0.95, "rev-vdW-DF2": 1.14, "PBE0-D3(BJ)": 0.98, "r²SCAN": 1.2}, {"member": "N₂", "note": "In 5 of 5 cells, r²SCAN+rVV10 gives 2.58, 3.81, 2.58, 1.29 and 3.33. Doubts: a lower path may have been missed; a relaxation failed.", "r²SCAN+rVV10": 2.58, "rev-vdW-DF2": 2.75, "PBE0-D3(BJ)": 2.9, "r²SCAN": 2.96}, {"member": "O₂", "note": "In 5 of 5 cells, r²SCAN+rVV10 gives 1.99, 3.17, 2.02, 0.75 and 2.45. Doubts: a cell's value is only a lower bound; a cell's value may be too low; a lower path may have been missed.", "r²SCAN+rVV10": 2.02, "rev-vdW-DF2": 2.15, "PBE0-D3(BJ)": 2.43, "r²SCAN": 2.36}], "agreement": {"margin": 0.05, "all methods but r²SCAN": {"on_each_member's_sign": {"agree": 8, "disagree": 0}, "on_each_pair's_order": {"agree": 27, "disagree": 0, "too_close_to_tell": 1}}, "all methods": {"on_each_member's_sign": {"agree": 8, "disagree": 0}, "on_each_pair's_order": {"agree": 27, "disagree": 0, "too_close_to_tell": 1}}, "rev-vdW-DF2 against r²SCAN+rVV10": {"on_each_member's_sign": {"agree": 8, "disagree": 0}, "on_each_pair's_order": {"agree": 28, "disagree": 0}, "mean_difference": 0.155, "mean_absolute_difference_as_percent_of_the_mean_size": 7.9, "mean_absolute_difference_in_changes_between_members_as_percent_of_their_mean_size": 4.4}, "PBE0-D3(BJ) against r²SCAN+rVV10": {"on_each_member's_sign": {"agree": 8, "disagree": 0}, "on_each_pair's_order": {"agree": 27, "disagree": 0, "too_close_to_tell": 1}, "mean_difference": 0.0975, "mean_absolute_difference_as_percent_of_the_mean_size": 7.6, "mean_absolute_difference_in_changes_between_members_as_percent_of_their_mean_size": 16.7}, "r²SCAN against r²SCAN+rVV10": {"on_each_member's_sign": {"agree": 8, "disagree": 0}, "on_each_pair's_order": {"agree": 27, "disagree": 0, "too_close_to_tell": 1}, "mean_difference": 0.247, "mean_absolute_difference_as_percent_of_the_mean_size": 12.6, "mean_absolute_difference_in_changes_between_members_as_percent_of_their_mean_size": 11.4}}}, {"quantity": "the barrier to diffusion, which is the highest energy on the lowest endless path minus the lowest site's, in eV", "methods_and_checks": ["Plane-wave PAW DFT in VASP 6.6.1, at Γ, as medians over up to five periodic amorphous cells of about 100 to 150 atoms, each with one whole, neutral molecule or atom of the gas. The cells were quenched by a learned potential, or built by bond switching with an assumed chemistry, and then relaxed by DFT. A learned potential proposed the sites and paths, with N₂ standing in for O₂ and NO, and r²SCAN+rVV10 converged those that decide. The other methods are single points at its structures, and r²SCAN alone lacks long-range dispersion. There is no zero-point or thermal term. Only the whole gas is followed. One that reacts with a film may be held more tightly, or pass through in another form, which these values leave out. r²SCAN+rVV10's medians, with zero-point energy, were compared with measurements by marks that were set beforehand. Plain, melt-quenched amorphous SiO₂ passes, against silica glass. For He, Ne, H₂, O₂, Ar and N₂ the barriers to diffusion are off by 0.11 eV (14%) on average, and the permeabilities, at 200 to 1,000 °C, by a factor of 5. With Kr too, the permeabilities' activation energies are off by 0.16 eV (19%). Ar's barriers are too high, and O₂'s and N₂'s too low. SiO₂ of ordinary density that was built by bond switching is too open: its permeabilities are about 30 times too high, and their activation energies just miss their mark of 25%. A looser set of four barriers to diffusion, whose real films may differ from these cells, is off by 44%, and misses its mark of 35%. He's in amorphous ZrSiO₄ is within 1%, and water's is too low by under 10% in SiO₂ and by about a quarter in porous SiCOH, but H₂'s in hydrogenated carbon is six times too high. Against membranes that probably have pores or defects, with no mark, the activation energies of He and H₂ in SiC:H are six to eight times too high, and in the most methylated SiCOH, He's is about 20% too high and CO₂'s a third of the measured one. So a deposited film may pass a gas far more easily than these cells do. No other member was checked."], "members": [{"member": "He", "note": "In 5 of 5 cells, r²SCAN+rVV10 gives 0.83, 1.06, 0.74, 0.34 and 1.04. Doubts: a cell's value is only a lower bound.", "r²SCAN+rVV10": 0.83, "rev-vdW-DF2": 0.91, "PBE0-D3(BJ)": 0.78, "r²SCAN": 0.82}, {"member": "Ne", "note": "In 5 of 5 cells, r²SCAN+rVV10 gives 1.46, 1.94, 1.25, 0.56 and 1.79. Doubts: a cell's value is only a lower bound.", "r²SCAN+rVV10": 1.46, "rev-vdW-DF2": 1.58, "PBE0-D3(BJ)": 1.46, "r²SCAN": 1.46}, {"member": "Ar", "note": "In 5 of 5 cells, r²SCAN+rVV10 gives 3.08, 3.14, 2.69, 1.52 and 3.88. Doubts: a cell's value may be too low.", "r²SCAN+rVV10": 3.08, "rev-vdW-DF2": 2.93, "PBE0-D3(BJ)": 3.02, "r²SCAN": 3.07}, {"member": "Kr", "note": "In 5 of 5 cells, r²SCAN+rVV10 gives 3.23, 3.54, 2.91, 2.01 and 4.20. Doubts: a cell's value may be too low; a relaxation failed.", "r²SCAN+rVV10": 3.23, "rev-vdW-DF2": 3.29, "PBE0-D3(BJ)": 3.07, "r²SCAN": 3.21}, {"member": "H₂", "note": "In 5 of 5 cells, r²SCAN+rVV10 gives 1.16, 1.45, 1.11, 0.42 and 1.57. Doubts: a lower path may have been missed.", "r²SCAN+rVV10": 1.16, "rev-vdW-DF2": 1.28, "PBE0-D3(BJ)": 1.04, "r²SCAN": 1.14}, {"member": "H₂O", "note": "In 5 of 5 cells, r²SCAN+rVV10 gives 1.52, 2.34, 2.22, 1.21 and 2.06. Doubts: the gas sometimes reacted with the film in DFT; a lower path may have been missed; in DFT the gas reacts on its path; a cell's value may be too low.", "r²SCAN+rVV10": 2.06, "rev-vdW-DF2": 2.12, "PBE0-D3(BJ)": 1.87, "r²SCAN": 2.02}, {"member": "N₂", "note": "In 5 of 5 cells, r²SCAN+rVV10 gives 2.47, 3.15, 2.35, 1.37 and 3.70. Doubts: a lower path may have been missed; a relaxation failed.", "r²SCAN+rVV10": 2.47, "rev-vdW-DF2": 2.51, "PBE0-D3(BJ)": 2.56, "r²SCAN": 2.47}, {"member": "O₂", "note": "In 5 of 5 cells, r²SCAN+rVV10 gives 2.06, 2.80, 2.02, 0.96 and 2.82. Doubts: a cell's value is only a lower bound; a cell's value may be too low; a lower path may have been missed.", "r²SCAN+rVV10": 2.06, "rev-vdW-DF2": 2.03, "PBE0-D3(BJ)": 2.23, "r²SCAN": 2.06}], "agreement": {"margin": 0.05, "all methods but r²SCAN": {"on_each_member's_sign": {"agree": 8, "disagree": 0}, "on_each_pair's_order": {"agree": 26, "disagree": 1, "too_close_to_tell": 1}}, "all methods": {"on_each_member's_sign": {"agree": 8, "disagree": 0}, "on_each_pair's_order": {"agree": 26, "disagree": 1, "too_close_to_tell": 1}}, "rev-vdW-DF2 against r²SCAN+rVV10": {"on_each_member's_sign": {"agree": 8, "disagree": 0}, "on_each_pair's_order": {"agree": 27, "disagree": 0, "too_close_to_tell": 1}, "mean_difference": 0.0375, "mean_absolute_difference_as_percent_of_the_mean_size": 4.0, "mean_absolute_difference_in_changes_between_members_as_percent_of_their_mean_size": 9.4}, "PBE0-D3(BJ) against r²SCAN+rVV10": {"on_each_member's_sign": {"agree": 8, "disagree": 0}, "on_each_pair's_order": {"agree": 26, "disagree": 0, "too_close_to_tell": 2}, "mean_difference": -0.04, "mean_absolute_difference_as_percent_of_the_mean_size": 5.1, "mean_absolute_difference_in_changes_between_members_as_percent_of_their_mean_size": 14.1}, "r²SCAN against r²SCAN+rVV10": {"on_each_member's_sign": {"agree": 8, "disagree": 0}, "on_each_pair's_order": {"agree": 27, "disagree": 0, "too_close_to_tell": 1}, "mean_difference": -0.0125, "mean_absolute_difference_as_percent_of_the_mean_size": 0.6, "mean_absolute_difference_in_changes_between_members_as_percent_of_their_mean_size": 1.5}}}]}